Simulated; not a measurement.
{"formula": "Rb2TiO3", "space_group": "Cmce", "property": "lattice thermal conductivity", "of": {"temperature_K": 600}, "method": {"name": "the phonons' Boltzmann equation with three-phonon, four-phonon and isotope scattering, and wave-like tunnelling between branches, on forces from r²SCAN", "program": "The DFT code, phono3py 4.13 and FourPhonon 1.3, with our own scripts for the force constants", "known_error": "In our tests near 300 K, some in PBEsol, crystals that were too anharmonic for this method or had imaginary modes came out at 0.3 to 4 times the measured value."}, "notes": ["The crystal is taken as perfectly ordered, and any mixing of its elements on one kind of site, as in a solid solution, would usually lower the conductivity, and greatly if their masses differ widely.", "An element's sites are numbered in the order in which the structure lists them.", "Wavevectors q are in the reciprocal axes of the conventional cell.", "The remaining notes are on the crystal's structure and ground state.", "A real form can lie above another if it is made at high pressure or temperature. DFT can also misrank two forms, as r²SCAN puts rutile above anatase, and hcp Co above bcc.", "In a wide-gap oxide of Ti, V, Nb, Ta, Mo or W, the gap in r²SCAN is typically 0 to 15% below the measured edge of absorption, by our tests."], "caution": "Some of these results are doubtful; see the notes after them.", "values": {"conductivity_W_per_m_K": null}, "structure": {"cell": {"a": 6.008, "b": 11.936, "c": 13.338}, "sites": [["Rb", "8f", 0, 0.0578, 0.1368], ["Rb", "8f", 0, 0.131, 0.5738], ["Ti", "8f", 0, 0.2456, 0.33], ["O", "8e", 0.25, 0.2775, 0.25], ["O", "8f", 0, 0.1018, 0.362], ["O", "8f", 0, 0.1684, 0.9378]], "relaxed_in": "r²SCAN", "starting_structure": "a calculated one from the Materials Project"}, "ground_state": {"method": "r²SCAN", "program": "dft", "energy_above_hull_meV_per_atom": 6, "magnetic_order": "none"}, "notes_on_the_results": {"notes": ["The conductivity isn't settled, since at 600 K the calculated widths of its phonons are on average 14.1% of their frequencies, and we trust this perturbation theory only up to 8%. Without four-phonon scattering, whose calculated rates are unsure once they are so high, the mean width would be 7.1%. The fitted force constants give no imaginary phonon.", "The solution itself came to 0.77 W/(m K), as a mean over directions. That and the figures below may be far off, and count as no values. In our tests, crystals that were too anharmonic mostly came out at 0.4 to 0.9 times their measured conductivities, but CuI at 4 times. The force constants were fitted to the forces in 58 randomly displaced supercells, with Born charges found by perturbation theory with r²SCAN.", "By direction, the solution came to 1.07 W/(m K) along a, 0.59 along b and 0.64 along c.", "The heat capacity is 1.96 MJ/(m³ K). In displacements as large as classical thermal motion's, the cubic forces are 26% of the harmonic ones. The strongest bonds set that figure, which says little of a loosely held atom. Over all the modes, most of which carry little heat, the phonons' widths are on average 14.1% of their frequencies, and would be 7.1% without four-phonon scattering. Four-phonon collisions make 34% of the scattering of those that carry the heat.", "Half of the heat is carried by phonons below 44 cm⁻¹, and nine tenths below 454, in a spectrum that reaches 858 and whose widest gap runs from 478 to 669. Half is carried by free paths of over 2.6 nm, in modes that hold 1.6% of the heat capacity. Half is carried by phonons that are faster than 2.1 km/s, and half by those that live longer than 1.4 ps. These medians follow whichever modes still carry the heat, so more scattering can raise them.", "By frequency, in steps of 100 cm⁻¹ from zero, the shares of the heat are 64, 9, 11, 3, 3, 0, 2 and 6%, with 1% above 800. By branch, counted from the lowest at each wavevector, the first 6 carry 21, 18, 9, 2, 7 and 1%, and the other 66 together 43%.", "These are the 8 modes with the largest shares of the heat on this mesh of 270 wavevectors, each with its number of equivalent wavevectors, its frequency, speed and lifetime, and their joint share: branch 2 at q = (1/9, 0, 0), ×2, 14 cm⁻¹, 2.2 km/s, 23 ps, 2.7%; branch 3 at q = (0, 1/5, 0), ×2, 22 cm⁻¹, 3.8 km/s, 7.0 ps, 2.1%; branch 3 at q = (1/9, 1/5, 0), ×4, 32 cm⁻¹, 3.8 km/s, 3.2 ps, 2.0%; branch 1 at q = (1/9, 1/5, 1/3), ×8, 24 cm⁻¹, 2.2 km/s, 4.1 ps, 1.9%; branch 1 at q = (1/9, 1/5, 0), ×4, 17 cm⁻¹, 2.1 km/s, 10 ps, 1.9%; branch 5 at q = (1/9, 1/5, 1/3), ×8, 44 cm⁻¹, 3.4 km/s, 1.8 ps, 1.9%; branch 1 at q = (0, 1/5, 0), ×2, 9 cm⁻¹, 1.7 km/s, 31 ps, 1.9%; branch 1 at q = (1/9, 0, 0), ×2, 10 cm⁻¹, 1.8 km/s, 21 ps, 1.7%. The modes nearest Γ also stand for the longer waves that the mesh misses, so their shares, and those of the lowest frequencies, depend on the mesh. The four-phonon rates are sampled at random, so the lifetime and share of a mode that is scattered mostly that way can be far off.", "It would be 40% higher without four-phonon scattering, the same with one isotope of each element, and the same by relaxation times, which treat every collision as resisting the flow. Tunnelling between modes gives 45% of it, or 0.35 W/(m K), which is left out of the shares of the heat above. Our own correction for the longest sound waves, which phono3py's mesh samples poorly, gives 6% of the conductivity. In grains of 100 nm, whose walls scatter every phonon, it is 0.74 W/(m K), or 96% as much. That includes 0.35 W/(m K) of tunnelling, which was calculated again with the walls' scattering added to the modes' widths. Of the heat in those grains, tunnelling aside, half is carried below 48 cm⁻¹ and nine tenths below 465, and the lowest three branches carry 45%. With tunnelling, the conductivity within such a grain is 1.03 W/(m K) along a, 0.55 along b and 0.63 along c. Tunnelling isn't calculated again for the mean values without four-phonon scattering and with one isotope of each element, but is held at 0.35 W/(m K).", "By the fitted force constants, the lowest optical mode at Γ is 40 cm⁻¹, moving the atoms mostly along a, with 64% of its kinetic energy on Rb (34% on Rb2 and 30% on Rb1), 19% on Ti and 17% on O (12% on O1); and the lowest mode of the waves that double the cell, at q = (0, 0, 1/2), is 22 cm⁻¹, moving the atoms mostly along b, with 64% of its kinetic energy on Rb (33% on Rb2 and 31% on Rb1), 18% on O and 18% on Ti. Under 40 cm⁻¹ the fit can be off by tens of cm⁻¹, and can hide a weak instability. A mode can be low because its atoms are heavy, so these shares needn't show which atom is held most loosely.", "At 600 K its phonons are strongly damped. Heat then also shifts their frequencies, which is left out, and can change the value by a third or more.", "A separate calculation of its harmonic spectrum, by frozen waves, found no imaginary mode at its own wavevectors.", "The remaining notes are on the crystal's structure and ground state.", "The crystal lies 6 meV per atom above another structure of this formula, one built by analogy with a form of K₂TiO₃, in space group Cmcm."]}, "run_times": {"this_property": ["Drawing of randomly displaced supercells: 2 s on 4 vCPUs (AMD EPYC).", "r²SCAN single point, 54 runs: from 10 s (72 atoms, 4 k-points) to 26 s (120 atoms, 4 k-points) on 16 vCPUs (AMD EPYC), summing to 13 min.", "r²SCAN single point, 8 runs: from 19 s to 24 s (both of those: 72 atoms, 2 k-points) on 4 vCPUs (AMD EPYC), summing to 2.8 min.", "r²SCAN DFPT permittivity and Born charges with their ground state (24 atoms, 24 k-points, further k-points of its own for the field's response): 18 s on 16 vCPUs (AMD EPYC).", "phono3py and FourPhonon, phonon Boltzmann transport with three-phonon scattering and randomly sampled four-phonon processes, after a fit of force constants to given forces (24 atoms, 270 three-phonon q-points): 4.1 min on 16 vCPUs (Intel Xeon).", "Together these used 4.8 vCPU-hours."]}}